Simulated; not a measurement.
{"formula": "Cs4LiMn3Br12", "space_group": "Im-3m", "property": "magnetic ground state among collinear orders", "method": {"name": "r²SCAN+U+rVV10 (U = 1.7 eV on Mn)", "program": "dft", "known_error": "On oxides and halides with a U in our tests, it told rightly whether a magnet has a net moment or is an antiferromagnet in 158 of 184, missed measured ordered moments by 0.3 μB on average, and gave an order to 10 of 11 that really have none. Its competing phases and elements may have used any of our builds. Put on one zero, their energies agreed within 0.13 meV per atom in nine of ten, but about one magnetic run in fifty ended in another state."}, "notes": ["The moments are spins alone, and a site's is that within a sphere whose radius is about 0.4 of its atom's shortest bond.", "The polarisation is averaged over about 0.1 eV."], "caution": "Some of these results are doubtful; see the notes after them.", "structure": {"cell": {"a": 10.687}, "sites": [["Cs", "8c", 0.25, 0.25, 0.25], ["Li", "2a", 0, 0, 0], ["Mn", "6b", 0, 0.5, 0.5], ["Br", "12d", 0.25, 0, 0.5], ["Br", "12e", 0.258, 0, 0]], "relaxed_in": "r²SCAN+U+rVV10 (U = 1.7 eV on Mn)", "starting_structure": "a calculated one from the Alexandria database"}, "values": {"magnetic_order": "ferromagnetic", "kind_of_order_is_decided_in_this_method": true, "net_moment_μB_per_formula_unit": 14.0, "magnetisation_T": 0.27, "site_moments_μB": {"Mn": 4.4}, "spin_polarisation_at_fermi_level_percent": 100, "whole_band_gap_of_the_insulating_spin_eV": 3.78, "list_of_orders": [{"order": "parallel spins", "energy_meV_per_magnetic_atom": 0}, {"order": "spins opposed in 1/6 of the Mn–Mn pairs at 5.34 Å", "energy_meV_per_magnetic_atom": 13.6}, {"order": "spins opposed in 2/3 of the Mn–Mn pairs at 5.34 Å", "energy_meV_per_magnetic_atom": 47}, {"order": "spins opposed in all of the Mn–Mn pairs at 5.34 Å", "energy_meV_per_magnetic_atom": 75}]}, "ground_state": {"method": "r²SCAN+U+rVV10", "program": "dft", "energy_above_hull_meV_per_atom": 19}, "notes_on_the_results": {"notes": ["By their coarse meshes of k-points, the list's energies can be several meV off.", "The pairs that Br bridges at over 140° are Mn–Br–Mn at 5.34 Å (180°).", "This is the lowest state found from eight collinear starts. The list's distances and energies, per Mn, are from rougher runs with fewer k-points, on the structure relaxed from parallel spins. With the two compared states relaxed and with the full k-points, the best other state of short period (spins opposed in 2/3 of the pairs at 5.34 Å) lies 38 meV per Mn higher. An order that turns over less often, as with two layers up and two down, or unevenly, as with one spin in four, lies closer to parallel spins, at +14.2 meV per Mn with the full k-points, but isn't counted as the best other state.", "The electrons with a U may settle in several states, and this is the lowest that a search found in this cell.", "The ground state's Fermi level lies about 0.3 eV below a gap of about 2.9 eV, with 1 hole between them for every 20 atoms. A functional without exact exchange, or a high symmetry, can spread out a carrier that the real crystal traps. It is a half-metal, with its gap in the minority spin.", "The crystal comes out as a metal with its U, which suits insulators: a U favours moments, and an order of charges or orbitals that would open a gap can be missed."]}}